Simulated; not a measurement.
{"formula": "Cs3Nd2ErSe6", "space_group": "C2/m", "property": "band gap", "method": {"name": "HSE06, without phonons or spin–orbit coupling", "program": "our DFT code", "known_error": "In our tests on six semiconductors with 4f electrons in the core, HSE06's gap was narrower than the measured one, mostly an edge of absorption, by 0.35 eV on average and by up to 0.6."}, "notes": ["HSE06's band edges were sought on its k-mesh, at points where the ground state's bands lie at or near their edges, and where its own levels pointed to a narrower gap. So a place that symmetry doesn't fix is usually taken from those bands, and is only rough.", "Real 4f levels can lie within the gap, and absorb light below it.", "Coordinates of k are in the reciprocal axes of the conventional cell.", "The remaining notes are on the crystal's structure and ground state.", "Nd and Er are calculated as trivalent, with their 4f electrons held in the core, so those moments and levels are left out. Their PAW files are pslibrary's, regenerated with an added f projector that was set by agreement with VASP."], "structure": {"cell": {"a": 7.429, "b": 12.868, "c": 8.69, "beta": 106.56}, "sites": [["Cs", "2a", 0, 0, 0], ["Cs", "4g", 0, 0.3306, 0], ["Nd", "4h", 0, 0.1664, 0.5], ["Er", "2d", 0, 0.5, 0.5], ["Se", "4i", 0.241, 0, 0.6906], ["Se", "8j", 0.2245, 0.3386, 0.6894]], "relaxed_in": "r²SCAN+rVV10", "starting_structure": "a calculated one from the Alexandria database"}, "values": {"band_gap_eV": 2.56, "gap_type": "indirect", "valence_top_at": "Γ", "conduction_bottom_at": "zone-boundary point k = (0, 1, 0)", "least_direct_gap_eV": 2.96, "least_direct_gap_at": "near k = (0.48, 0.35, −0.49)"}, "ground_state": {"method": "r²SCAN+rVV10", "program": "our DFT code", "energy_above_hull_meV_per_atom": 6, "band_gap_eV": 2.08, "magnetic_order_without_4f_moments": "none"}, "run_times": {"this_property": ["Our DFT code, HSE06 single point with band energies (12 atoms, 3×3×3 k-mesh, bands at 6 k-points): 2.1 min on 16 vCPUs (AMD EPYC)."]}}